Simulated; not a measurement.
{"material": "amorphous Ga₀.₈Ho₀.₂O₁.₅ on GaN", "family": "amorphous insulators on GaN and silicon carbide", "design": {"channel": "GaN", "host": "Ga", "guest": "Ho", "share": 0.2, "nitrogen": 0}, "what": "one periodic stack of amorphous Ga₀.₈Ho₀.₂O₁.₅ and GaN(0001), with two interfaces", "formula": "Ga160Ho10H18N120O84", "method": "Quenched from the melt with the learned potential PET-MAD, and partly relaxed in r²SCAN (our DFT code) with the channel's inner planes held. The barriers use this stack's line-up, HSE06 edges for the channel, and dielectric-dependent PBE0 edges for the vibrating glass. The channel is two mirrored halves, whose backs are capped with hydrogen and face each other across a gap.", "check_against_measurements": {"summary": "Barriers for holes were compared with 18 photoemission values from three groups, mostly of simple oxides on GaN. A change of insulator within one group's values was 0.63 eV off, against 1.03 eV for predicting no change, but among the metal oxides alone it was hardly better than predicting no change. Barriers for electrons failed the same check (1.6 eV off, no better than no change), and oxynitrides, the interface's own dipole and the other properties are unchecked.", "properties": {"barrier for holes": {"bar": "missed, with an error in a change of 0.63 eV, where 0.5 was allowed and predicting no change gives 1.03", "least_change_taken_as_resolved": "0.65 eV"}}, "failed": {"barrier for electrons": "an error in a change of 1.63 eV, against a bar of 0.50 and 1.60 for predicting no change"}}, "known_limit": "Against 12 measured cases on GaN and SiC, ten of this method's conduction edges were within about 0.8 eV, as often high as low. MgO's was about 3 eV too low, and that of an oxide of Al and Ti 1.5 eV too high. So a change in the barrier for electrons between insulators was no better than predicting none. Where our DFT code holds a lanthanide's 4f shell in the core, it uses pslibrary's PAW files with an added f projector. That projector was set by agreement with VASP, so a repeat in VASP isn't wholly independent.", "caveats": ["The learned potential treated Ho as Y. DFT has Ho with its 4f shell in the core, so the edges leave out any 4f levels.", "By our own rule, a cell is partly crystallised if its cations' strongest Bragg peak is over half a perfect crystal's. Glassy ones have 0.15 to 0.4 of it, and some lie between.", "The hybrid's gaps of these glasses can miss those of real films by about 2 eV either way. Silica's is 9.9 eV against a measured 8.9 (Afanas'ev and Stesmans, 2000), and MgO's barriers on GaN are 2.3 eV for holes and 0.1 for electrons, against a measured 1.2 and 2.8 (Supardan and colleagues, 2019)."], "against_photoemission": "This very pair wasn't compared. In the check's Ga₂O₃ on GaN, the insulator's conduction edge over the channel's valence edge is 0.38 eV below one group's measured value, and the barrier for holes is within 0.1 eV of one group's measured value. This design may miss by another amount.", "quench_ps": 13.8, "partly_crystallised": false, "strongest_bragg_peak_of_the_cations": 0.313, "barriers_ev": {"electrons": 0.607, "holes": 1.313}, "r2scan_gap_at_one_k_point_ev": 2.389, "largest_force_left_ev_angstrom": 0.074, "structure_from_learned_potential": {"lattice_angstrom": [[9.567, 5.524, 0.0], [-9.567, 5.524, 0.0], [0.0, 0.0, 46.739]], "sites_fractional": [["Ga", 0.9954, 0.4995, 0.5985], ["Ga", 0.1714, 0.8342, 0.6033], ["Ga", 0.9997, 0.9982, 0.5997], ["Ga", 0.1605, 0.3308, 0.599], ["Ga", 0.3369, 0.6668, 0.6006], ["Ga", 0.3292, 0.1668, 0.6021], ["Ga", 0.4981, 0.4999, 0.6011], ["Ga", 0.6665, 0.8337, 0.5993], ["Ga", 0.5013, 0.9994, 0.6003], ["Ga", 0.668, 0.3317, 0.6012], ["Ga", 0.8313, 0.666, 0.5976], ["Ga", 0.8324, 0.1635, 0.6005], ["N", 0.1681, 0.6666, 0.5877], ["N", 0.3342, 0.0024, 0.5879], ["N", 0.1658, 0.1666, 0.5863], ["N", 0.3302, 0.4967, 0.5869], ["N", 0.5, 0.8336, 0.586], ["N", 0.4991, 0.3322, 0.5882], ["N", 0.6622, 0.6656, 0.5859], ["N", 0.8334, 0.999, 0.5861], ["N", 0.6673, 0.1657, 0.5867], ["N", 0.8294, 0.4976, 0.5852], ["N", 0.0047, 0.8329, 0.5872], ["N", 0.9956, 0.3318, 0.5861], ["Ga", 0.1674, 0.6675, 0.5454], ["Ga", 0.3333, 0.0004, 0.5456], ["Ga", 0.1671, 0.1667, 0.5447], ["Ga", 0.3333, 0.4998, 0.545], ["Ga", 0.5001, 0.8336, 0.5446], ["Ga", 0.4999, 0.333, 0.5457], ["Ga", 0.6655, 0.6664, 0.5444], ["Ga", 0.8334, 0.0001, 0.5446], ["Ga", 0.6669, 0.1667, 0.545], ["Ga", 0.8323, 0.499, 0.5441], ["Ga", 0.0017, 0.8337, 0.5451], ["Ga", 0.9991, 0.3327, 0.5445], ["N", 0.0, 0.5, 0.531], ["N", 0.1667, 0.8333, 0.531], ["N", 0.0, 0.0, 0.531], ["N", 0.1667, 0.3333, 0.531], ["N", 0.3333, 0.6667, 0.531], ["N", 0.3333, 0.1667, 0.531], ["N", 0.5, 0.5, 0.531], ["N", 0.6667, 0.8333, 0.531], ["N", 0.5, 0.0, 0.531], ["N", 0.6667, 0.3333, 0.531], ["N", 0.8333, 0.6667, 0.531], ["N", 0.8333, 0.1667, 0.531], ["Ga", 0.0, 0.5, 0.4892], ["Ga", 0.1667, 0.8333, 0.4892], ["Ga", 0.0, 0.0, 0.4892], ["Ga", 0.1667, 0.3333, 0.4892], ["Ga", 0.3333, 0.6667, 0.4892], ["Ga", 0.3333, 0.1667, 0.4892], ["Ga", 0.5, 0.5, 0.4892], ["Ga", 0.6667, 0.8333, 0.4892], ["Ga", 0.5, 0.0, 0.4892], ["Ga", 0.6667, 0.3333, 0.4892], ["Ga", 0.8333, 0.6667, 0.4892], ["Ga", 0.8333, 0.1667, 0.4892], ["N", 0.1667, 0.6667, 0.4755], ["N", 0.3333, 1.0, 0.4755], ["N", 0.1667, 0.1667, 0.4755], ["N", 0.3333, 0.5, 0.4755], ["N", 0.5, 0.8333, 0.4755], ["N", 0.5, 0.3333, 0.4755], ["N", 0.6667, 0.6667, 0.4755], ["N", 0.8333, 1.0, 0.4755], ["N", 0.6667, 0.1667, 0.4755], ["N", 0.8333, 0.5, 0.4755], ["N", 0.0, 0.8333, 0.4755], ["N", 1.0, 0.3333, 0.4755], ["Ga", 0.1667, 0.6667, 0.4336], ["Ga", 0.3333, 1.0, 0.4336], ["Ga", 0.1667, 0.1667, 0.4336], ["Ga", 0.3333, 0.5, 0.4336], ["Ga", 0.5, 0.8333, 0.4336], ["Ga", 0.5, 0.3333, 0.4336], ["Ga", 0.6667, 0.6667, 0.4336], ["Ga", 0.8333, 1.0, 0.4336], ["Ga", 0.6667, 0.1667, 0.4336], ["Ga", 0.8333, 0.5, 0.4336], ["Ga", 0.0, 0.8333, 0.4336], ["Ga", 1.0, 0.3333, 0.4336], ["N", 0.0, 0.5, 0.4199], ["N", 0.1667, 0.8333, 0.4199], ["N", 0.0, 0.0, 0.4199], ["N", 0.1667, 0.3333, 0.4199], ["N", 0.3333, 0.6667, 0.4199], ["N", 0.3333, 0.1667, 0.4199], ["N", 0.5, 0.5, 0.4199], ["N", 0.6667, 0.8333, 0.4199], ["N", 0.5, 0.0, 0.4199], ["N", 0.6667, 0.3333, 0.4199], ["N", 0.8333, 0.6667, 0.4199], ["N", 0.8333, 0.1667, 0.4199], ["Ga", 0.0, 0.5, 0.378], ["Ga", 0.1667, 0.8333, 0.378], ["Ga", 0.0, 0.0, 0.378], ["Ga", 0.1667, 0.3333, 0.378], ["Ga", 0.3333, 0.6667, 0.378], ["Ga", 0.3333, 0.1667, 0.378], ["Ga", 0.5, 0.5, 0.378], ["Ga", 0.6667, 0.8333, 0.378], ["Ga", 0.5, 0.0, 0.378], ["Ga", 0.6667, 0.3333, 0.378], ["Ga", 0.8333, 0.6667, 0.378], ["Ga", 0.8333, 0.1667, 0.378], ["N", 0.1667, 0.6667, 0.3643], ["N", 0.3333, 1.0, 0.3643], ["N", 0.1667, 0.1667, 0.3643], ["N", 0.3333, 0.5, 0.3643], ["N", 0.5, 0.8333, 0.3643], ["N", 0.5, 0.3333, 0.3643], ["N", 0.6667, 0.6667, 0.3643], ["N", 0.8333, 1.0, 0.3643], ["N", 0.6667, 0.1667, 0.3643], ["N", 0.8333, 0.5, 0.3643], ["N", 0.0, 0.8333, 0.3643], ["N", 1.0, 0.3333, 0.3643], ["H", 0.3333, 1.0, 0.3425], ["H", 0.1667, 0.1667, 0.3425], ["H", 0.3333, 0.5, 0.3425], ["H", 0.5, 0.8333, 0.3425], ["H", 0.6667, 0.6667, 0.3425], ["H", 0.6667, 0.1667, 0.3425], ["H", 0.8333, 0.5, 0.3425], ["H", 0.0, 0.8333, 0.3425], ["H", 1.0, 0.3333, 0.3425], ["Ga", 0.0003, 0.4931, 0.001], ["Ga", 0.1663, 0.8287, 0.0019], ["Ga", 0.9995, 0.9945, 0.0008], ["Ga", 0.1644, 0.3292, 0.9997], ["Ga", 0.3327, 0.6632, 0.0018], ["Ga", 0.3344, 0.1646, 0.0005], ["Ga", 0.4971, 0.4986, 1.0], ["Ga", 0.6696, 0.827, 0.9968], ["Ga", 0.4961, 0.9933, 0.9983], ["Ga", 0.669, 0.3283, 0.9976], ["Ga", 0.8357, 0.6617, 0.0003], ["Ga", 0.8306, 0.1572, 0.0002], ["N", 0.1647, 0.6618, 0.0147], ["N", 0.334, 0.9982, 0.0143], ["N", 0.1658, 0.1639, 0.0135], ["N", 0.3299, 0.4938, 0.0144], ["N", 0.5051, 0.83, 0.0126], ["N", 0.5028, 0.3325, 0.0124], ["N", 0.6669, 0.6631, 0.0127], ["N", 0.8311, 0.9918, 0.0131], ["N", 0.6654, 0.1612, 0.0125], ["N", 0.8323, 0.4934, 0.0137], ["N", 0.999, 0.8293, 0.0145], ["N", 0.9969, 0.3238, 0.0141], ["Ga", 0.1662, 0.666, 0.056], ["Ga", 0.3341, 0.0001, 0.0556], ["Ga", 0.1667, 0.1667, 0.0554], ["Ga", 0.3328, 0.4989, 0.0558], ["Ga", 0.5018, 0.8337, 0.0548], ["Ga", 0.5011, 0.3335, 0.0548], ["Ga", 0.6668, 0.667, 0.0549], ["Ga", 0.8325, 0.9984, 0.0552], ["Ga", 0.6663, 0.1662, 0.0547], ["Ga", 0.8327, 0.4987, 0.0553], ["Ga", 0.9998, 0.8328, 0.0559], ["Ga", 0.9998, 0.3319, 0.0556], ["N", 0.0, 0.5, 0.0693], ["N", 0.1667, 0.8333, 0.0693], ["N", 0.0, 0.0, 0.0693], ["N", 0.1667, 0.3333, 0.0693], ["N", 0.3333, 0.6667, 0.0693], ["N", 0.3333, 0.1667, 0.0693], ["N", 0.5, 0.5, 0.0693], ["N", 0.6667, 0.8333, 0.0693], ["N", 0.5, 0.0, 0.0693], ["N", 0.6667, 0.3333, 0.0693], ["N", 0.8333, 0.6667, 0.0693], ["N", 0.8333, 0.1667, 0.0693], ["Ga", 0.0, 0.5, 0.1111], ["Ga", 0.1667, 0.8333, 0.1111], ["Ga", 0.0, 0.0, 0.1111], ["Ga", 0.1667, 0.3333, 0.1111], ["Ga", 0.3333, 0.6667, 0.1111], ["Ga", 0.3333, 0.1667, 0.1111], ["Ga", 0.5, 0.5, 0.1111], ["Ga", 0.6667, 0.8333, 0.1111], ["Ga", 0.5, 0.0, 0.1111], ["Ga", 0.6667, 0.3333, 0.1111], ["Ga", 0.8333, 0.6667, 0.1111], ["Ga", 0.8333, 0.1667, 0.1111], ["N", 0.1667, 0.6667, 0.1248], ["N", 0.3333, 1.0, 0.1248], ["N", 0.1667, 0.1667, 0.1248], ["N", 0.3333, 0.5, 0.1248], ["N", 0.5, 0.8333, 0.1248], ["N", 0.5, 0.3333, 0.1248], ["N", 0.6667, 0.6667, 0.1248], ["N", 0.8333, 1.0, 0.1248], ["N", 0.6667, 0.1667, 0.1248], ["N", 0.8333, 0.5, 0.1248], ["N", 0.0, 0.8333, 0.1248], ["N", 1.0, 0.3333, 0.1248], ["Ga", 0.1667, 0.6667, 0.1667], ["Ga", 0.3333, 1.0, 0.1667], ["Ga", 0.1667, 0.1667, 0.1667], ["Ga", 0.3333, 0.5, 0.1667], ["Ga", 0.5, 0.8333, 0.1667], ["Ga", 0.5, 0.3333, 0.1667], ["Ga", 0.6667, 0.6667, 0.1667], ["Ga", 0.8333, 1.0, 0.1667], ["Ga", 0.6667, 0.1667, 0.1667], ["Ga", 0.8333, 0.5, 0.1667], ["Ga", 0.0, 0.8333, 0.1667], ["Ga", 1.0, 0.3333, 0.1667], ["N", 0.0, 0.5, 0.1804], ["N", 0.1667, 0.8333, 0.1804], ["N", 0.0, 0.0, 0.1804], ["N", 0.1667, 0.3333, 0.1804], ["N", 0.3333, 0.6667, 0.1804], ["N", 0.3333, 0.1667, 0.1804], ["N", 0.5, 0.5, 0.1804], ["N", 0.6667, 0.8333, 0.1804], ["N", 0.5, 0.0, 0.1804], ["N", 0.6667, 0.3333, 0.1804], ["N", 0.8333, 0.6667, 0.1804], ["N", 0.8333, 0.1667, 0.1804], ["Ga", 0.0, 0.5, 0.2223], ["Ga", 0.1667, 0.8333, 0.2223], ["Ga", 0.0, 0.0, 0.2223], ["Ga", 0.1667, 0.3333, 0.2223], ["Ga", 0.3333, 0.6667, 0.2223], ["Ga", 0.3333, 0.1667, 0.2223], ["Ga", 0.5, 0.5, 0.2223], ["Ga", 0.6667, 0.8333, 0.2223], ["Ga", 0.5, 0.0, 0.2223], ["Ga", 0.6667, 0.3333, 0.2223], ["Ga", 0.8333, 0.6667, 0.2223], ["Ga", 0.8333, 0.1667, 0.2223], ["N", 0.1667, 0.6667, 0.236], ["N", 0.3333, 1.0, 0.236], ["N", 0.1667, 0.1667, 0.236], ["N", 0.3333, 0.5, 0.236], ["N", 0.5, 0.8333, 0.236], ["N", 0.5, 0.3333, 0.236], ["N", 0.6667, 0.6667, 0.236], ["N", 0.8333, 1.0, 0.236], ["N", 0.6667, 0.1667, 0.236], ["N", 0.8333, 0.5, 0.236], ["N", 0.0, 0.8333, 0.236], ["N", 1.0, 0.3333, 0.236], ["H", 0.3333, 1.0, 0.2578], ["H", 0.1667, 0.1667, 0.2578], ["H", 0.3333, 0.5, 0.2578], ["H", 0.5, 0.8333, 0.2578], ["H", 0.6667, 0.6667, 0.2578], ["H", 0.6667, 0.1667, 0.2578], ["H", 0.8333, 0.5, 0.2578], ["H", 0.0, 0.8333, 0.2578], ["H", 1.0, 0.3333, 0.2578], ["O", 0.1961, 0.9567, 0.9112], ["O", 0.8114, 0.1372, 0.7323], ["O", 0.8221, 0.2273, 0.857], ["O", 0.0619, 0.0908, 0.8006], ["O", 0.0064, 0.7855, 0.8572], ["O", 0.3984, 0.4716, 0.7444], ["Ga", 0.631, 0.9997, 0.7246], ["O", 0.9888, 0.4617, 0.9625], ["O", 0.239, 0.1561, 0.8712], ["O", 0.8104, 0.6491, 0.6359], ["Ga", 0.9838, 0.3061, 0.9432], ["O", 0.8539, 0.3207, 0.6837], ["O", 0.6782, 0.5798, 0.8275], ["O", 0.6721, 0.3192, 0.6409], ["Ga", 0.8891, 0.1325, 0.8782], ["Ga", 0.8421, 0.9832, 0.6618], ["Ga", 0.3404, 0.0735, 0.8841], ["O", 0.1341, 0.4082, 0.8176], ["Ga", 0.4483, 0.96, 0.8249], ["O", 0.3792, 0.6748, 0.6391], ["O", 0.8407, 0.6479, 0.9614], ["O", 0.6648, 0.316, 0.9574], ["Ga", 0.8493, 0.5339, 0.6605], ["O", 0.2132, 0.8409, 0.6422], ["O", 0.6146, 0.3996, 0.7769], ["Ga", 0.1577, 0.0739, 0.77], ["O", 0.2624, 0.9167, 0.8073], ["Ga", 0.8708, 0.0237, 0.8102], ["O", 0.8745, 0.8188, 0.9069], ["O", 0.1205, 0.7344, 0.731], ["O", 0.3449, 0.1149, 0.7644], ["O", 0.4785, 0.5053, 0.9604], ["Ga", 0.7428, 0.694, 0.9358], ["O", 0.5937, 0.8299, 0.7414], ["O", 0.1817, 0.6382, 0.776], ["O", 0.4628, 0.872, 0.7905], ["O", 0.8779, 0.3154, 0.9135], ["Ho", 0.016, 0.4393, 0.8516], ["O", 0.1716, 0.8407, 0.9628], ["O", 0.3724, 0.4666, 0.8518], ["O", 0.009, 0.9907, 0.9605], ["Ga", 0.7637, 0.5071, 0.8023], ["Ga", 0.5736, 0.7989, 0.7821], ["O", 0.2582, 0.0142, 0.6981], ["O", 0.9027, 0.6545, 0.7826], ["Ga", 0.1736, 0.9971, 0.949], ["O", 0.3881, 0.317, 0.8098], ["O", 0.1844, 0.6548, 0.8379], ["Ga", 0.5156, 0.8299, 0.663], ["Ho", 0.1921, 0.2555, 0.8326], ["Ga", 0.42, 0.1256, 0.7214], ["O", 0.4837, 0.9781, 0.9598], ["O", 0.2976, 0.3492, 0.6844], ["O", 0.4963, 0.185, 0.9047], ["O", 0.0018, 0.0134, 0.6387], ["Ga", 0.0154, 0.6014, 0.7581], ["Ga", 0.3204, 0.505, 0.9438], ["O", 0.36, 0.8232, 0.684], ["O", 0.3298, 0.9435, 0.8591], ["O", 0.708, 0.6477, 0.7418], ["O", 0.1336, 0.3195, 0.6391], ["Ho", 0.8641, 0.4976, 0.9313], ["Ga", 0.1518, 0.1765, 0.6588], ["Ga", 0.8648, 0.7918, 0.7663], ["Ga", 0.1783, 0.2411, 0.8968], ["Ga", 0.3576, 0.9789, 0.6666], ["Ga", 0.9018, 0.3291, 0.7229], ["O", 0.1508, 0.1625, 0.7374], ["O", 0.0685, 0.3272, 0.7234], ["Ga", 0.6897, 0.7703, 0.7168], ["O", 0.6974, 0.5222, 0.6813], ["O", 0.5519, 0.1556, 0.8156], ["O", 0.7614, 0.8407, 0.7932], ["O", 0.3092, 0.1709, 0.6423], ["O", 0.4966, 0.505, 0.6413], ["Ga", 0.5591, 0.4622, 0.7441], ["O", 0.9987, 0.1062, 0.6857], ["O", 0.0068, 0.1441, 0.9148], ["O", 0.6816, 0.5325, 0.9146], ["O", 0.0652, 0.8914, 0.7595], ["O", 0.5193, 0.9962, 0.64], ["Ga", 0.2477, 0.3524, 0.7242], ["Ga", 0.0322, 0.8025, 0.8971], ["Ga", 0.3508, 0.5275, 0.6655], ["O", 0.5296, 0.6753, 0.6846], ["O", 0.8748, 0.4372, 0.7466], ["O", 0.8353, 0.4118, 0.8208], ["Ga", 0.4735, 0.2313, 0.7918], ["O", 0.5817, 0.9363, 0.844], ["Ga", 0.4103, 0.5556, 0.8854], ["O", 0.3213, 0.1646, 0.9605], ["O", 0.504, 0.3147, 0.7189], ["O", 0.7158, 0.8294, 0.9552], ["O", 0.8326, 0.156, 0.6411], ["Ga", 0.7426, 0.2128, 0.8215], ["O", 0.9695, 0.4865, 0.6377], ["O", 0.7963, 0.1227, 0.7971], ["O", 0.8083, 0.8149, 0.684], ["O", 0.5838, 0.7163, 0.8801], ["O", 0.4433, 0.6255, 0.8005], ["O", 0.6673, 0.9855, 0.6847], ["Ho", 0.0365, 0.8502, 0.7086], ["Ho", 0.2905, 0.8654, 0.763], ["Ga", 0.6826, 0.1652, 0.6616], ["O", 0.1756, 0.5209, 0.6756], ["Ga", 0.009, 0.3654, 0.6594], ["O", 0.8799, 0.9938, 0.8499], ["Ga", 0.6766, 0.6622, 0.66], ["O", 0.7465, 0.0054, 0.9033], ["O", 0.1586, 0.3452, 0.9588], ["Ga", 0.489, 0.5068, 0.8206], ["Ho", 0.5033, 0.3333, 0.6711], ["O", 0.343, 0.3869, 0.9111], ["O", 0.4863, 0.0186, 0.737], ["Ho", 0.6294, 0.1102, 0.9281], ["O", 0.0549, 0.6592, 0.9088], ["Ga", 0.2513, 0.5903, 0.8063], ["Ga", 0.1783, 0.6902, 0.6716], ["Ho", 0.2914, 0.7804, 0.9313], ["Ga", 0.1684, 0.8143, 0.8387], ["O", 0.5187, 0.1402, 0.6824], ["Ga", 0.5771, 0.8846, 0.8806], ["O", 0.3216, 0.6529, 0.9632], ["O", 0.0808, 0.2887, 0.8702], ["Ho", 0.7883, 0.7681, 0.8592], ["O", 0.0057, 0.6697, 0.6804], ["O", 0.6794, 0.8381, 0.6394], ["O", 0.8765, 0.9153, 0.7341], ["O", 0.306, 0.5952, 0.9097], ["Ga", 0.8652, 0.9951, 0.937], ["O", 0.8384, 0.1359, 0.9595], ["Ga", 0.9679, 0.115, 0.7252], ["Ho", 0.5005, 0.3421, 0.9341], ["O", 0.4707, 0.9123, 0.9056]]}, "structure_after_r2scan": {"lattice_angstrom": [[9.567, 5.524, 0.0], [-9.567, 5.524, 0.0], [0.0, 0.0, 46.739]], "sites_fractional": [["Ga", 0.9962, 0.5033, 0.599], ["Ga", 0.1727, 0.8379, 0.6031], ["Ga", 0.0011, 0.0018, 0.5999], ["Ga", 0.1612, 0.3347, 0.5994], ["Ga", 0.3381, 0.6702, 0.6006], ["Ga", 0.3304, 0.1706, 0.6023], ["Ga", 0.4995, 0.5034, 0.6012], ["Ga", 0.6675, 0.837, 0.5994], ["Ga", 0.5021, 0.0027, 0.6003], ["Ga", 0.6682, 0.3343, 0.6013], ["Ga", 0.8325, 0.6697, 0.5978], ["Ga", 0.8327, 0.166, 0.6007], ["N", 0.169, 0.6696, 0.5878], ["N", 0.3353, 0.006, 0.5879], ["N", 0.167, 0.1706, 0.5866], ["N", 0.3315, 0.5, 0.5871], ["N", 0.5011, 0.8369, 0.5861], ["N", 0.4999, 0.3355, 0.5882], ["N", 0.6634, 0.6689, 0.586], ["N", 0.8347, 0.002, 0.5861], ["N", 0.6682, 0.1687, 0.5867], ["N", 0.8302, 0.5008, 0.5856], ["N", 0.0058, 0.8365, 0.5872], ["N", 0.996, 0.3352, 0.5864], ["Ga", 0.1674, 0.6678, 0.5454], ["Ga", 0.3334, 0.001, 0.5456], ["Ga", 0.1673, 0.1672, 0.5449], ["Ga", 0.3334, 0.5001, 0.5451], ["Ga", 0.5002, 0.834, 0.5447], ["Ga", 0.4999, 0.3334, 0.5457], ["Ga", 0.6656, 0.6667, 0.5445], ["Ga", 0.8336, 0.0005, 0.5447], ["Ga", 0.667, 0.167, 0.5451], ["Ga", 0.8323, 0.4993, 0.5444], ["Ga", 0.0019, 0.8342, 0.5451], ["Ga", 0.9991, 0.3332, 0.5447], ["N", 0.0, 0.5, 0.531], ["N", 0.1667, 0.8333, 0.531], ["N", 0.0, 0.0, 0.531], ["N", 0.1667, 0.3333, 0.531], ["N", 0.3333, 0.6667, 0.531], ["N", 0.3333, 0.1667, 0.531], ["N", 0.5, 0.5, 0.531], ["N", 0.6667, 0.8333, 0.531], ["N", 0.5, 0.0, 0.531], ["N", 0.6667, 0.3333, 0.531], ["N", 0.8333, 0.6667, 0.531], ["N", 0.8333, 0.1667, 0.531], ["Ga", 0.0, 0.5, 0.4892], ["Ga", 0.1667, 0.8333, 0.4892], ["Ga", 0.0, 0.0, 0.4892], ["Ga", 0.1667, 0.3333, 0.4892], ["Ga", 0.3333, 0.6667, 0.4892], ["Ga", 0.3333, 0.1667, 0.4892], ["Ga", 0.5, 0.5, 0.4892], ["Ga", 0.6667, 0.8333, 0.4892], ["Ga", 0.5, 0.0, 0.4892], ["Ga", 0.6667, 0.3333, 0.4892], ["Ga", 0.8333, 0.6667, 0.4892], ["Ga", 0.8333, 0.1667, 0.4892], ["N", 0.1667, 0.6667, 0.4755], ["N", 0.3333, 1.0, 0.4755], ["N", 0.1667, 0.1667, 0.4755], ["N", 0.3333, 0.5, 0.4755], ["N", 0.5, 0.8333, 0.4755], ["N", 0.5, 0.3333, 0.4755], ["N", 0.6667, 0.6667, 0.4755], ["N", 0.8333, 1.0, 0.4755], ["N", 0.6667, 0.1667, 0.4755], ["N", 0.8333, 0.5, 0.4755], ["N", 0.0, 0.8333, 0.4755], ["N", 1.0, 0.3333, 0.4755], ["Ga", 0.1667, 0.6667, 0.4336], ["Ga", 0.3333, 1.0, 0.4336], ["Ga", 0.1667, 0.1667, 0.4336], ["Ga", 0.3333, 0.5, 0.4336], ["Ga", 0.5, 0.8333, 0.4336], ["Ga", 0.5, 0.3333, 0.4336], ["Ga", 0.6667, 0.6667, 0.4336], ["Ga", 0.8333, 1.0, 0.4336], ["Ga", 0.6667, 0.1667, 0.4336], ["Ga", 0.8333, 0.5, 0.4336], ["Ga", 0.0, 0.8333, 0.4336], ["Ga", 1.0, 0.3333, 0.4336], ["N", 0.0, 0.5, 0.4199], ["N", 0.1667, 0.8333, 0.4199], ["N", 0.0, 0.0, 0.4199], ["N", 0.1667, 0.3333, 0.4199], ["N", 0.3333, 0.6667, 0.4199], ["N", 0.3333, 0.1667, 0.4199], ["N", 0.5, 0.5, 0.4199], ["N", 0.6667, 0.8333, 0.4199], ["N", 0.5, 0.0, 0.4199], ["N", 0.6667, 0.3333, 0.4199], ["N", 0.8333, 0.6667, 0.4199], ["N", 0.8333, 0.1667, 0.4199], ["Ga", 0.0, 0.5, 0.378], ["Ga", 0.1667, 0.8333, 0.378], ["Ga", 0.0, 0.0, 0.378], ["Ga", 0.1667, 0.3333, 0.378], ["Ga", 0.3333, 0.6667, 0.378], ["Ga", 0.3333, 0.1667, 0.378], ["Ga", 0.5, 0.5, 0.378], ["Ga", 0.6667, 0.8333, 0.378], ["Ga", 0.5, 0.0, 0.378], ["Ga", 0.6667, 0.3333, 0.378], ["Ga", 0.8333, 0.6667, 0.378], ["Ga", 0.8333, 0.1667, 0.378], ["N", 0.1667, 0.6667, 0.3643], ["N", 0.3333, 1.0, 0.3643], ["N", 0.1667, 0.1667, 0.3643], ["N", 0.3333, 0.5, 0.3643], ["N", 0.5, 0.8333, 0.3643], ["N", 0.5, 0.3333, 0.3643], ["N", 0.6667, 0.6667, 0.3643], ["N", 0.8333, 1.0, 0.3643], ["N", 0.6667, 0.1667, 0.3643], ["N", 0.8333, 0.5, 0.3643], ["N", 0.0, 0.8333, 0.3643], ["N", 1.0, 0.3333, 0.3643], ["H", 0.3333, 1.0, 0.3425], ["H", 0.1667, 0.1667, 0.3425], ["H", 0.3333, 0.5, 0.3425], ["H", 0.5, 0.8333, 0.3425], ["H", 0.6667, 0.6667, 0.3425], ["H", 0.6667, 0.1667, 0.3425], ["H", 0.8333, 0.5, 0.3425], ["H", 0.0, 0.8333, 0.3425], ["H", 1.0, 0.3333, 0.3425], ["Ga", 0.0, 0.4955, 0.0008], ["Ga", 0.1669, 0.8317, 0.0016], ["Ga", 0.9997, 0.9974, 0.0005], ["Ga", 0.1649, 0.3327, 0.9996], ["Ga", 0.3331, 0.6667, 0.002], ["Ga", 0.3351, 0.1675, 0.0004], ["Ga", 0.4975, 0.5017, 0.0002], ["Ga", 0.6704, 0.8297, 0.9969], ["Ga", 0.4967, 0.9959, 0.9983], ["Ga", 0.669, 0.3308, 0.9974], ["Ga", 0.8362, 0.6639, 0.0003], ["Ga", 0.831, 0.1596, 0.0002], ["N", 0.1645, 0.6643, 0.0145], ["N", 0.3347, 0.0009, 0.0142], ["N", 0.1663, 0.1668, 0.0133], ["N", 0.3302, 0.497, 0.0144], ["N", 0.506, 0.8328, 0.0127], ["N", 0.5032, 0.3352, 0.0124], ["N", 0.6678, 0.6658, 0.0128], ["N", 0.8319, 0.9942, 0.0132], ["N", 0.6659, 0.1638, 0.0125], ["N", 0.8323, 0.4955, 0.0136], ["N", 0.9997, 0.8321, 0.0143], ["N", 0.9974, 0.3265, 0.014], ["Ga", 0.166, 0.6663, 0.0559], ["Ga", 0.3342, 0.0004, 0.0555], ["Ga", 0.1667, 0.167, 0.0553], ["Ga", 0.3327, 0.4992, 0.0558], ["Ga", 0.5021, 0.8342, 0.0548], ["Ga", 0.5012, 0.3338, 0.0548], ["Ga", 0.667, 0.6674, 0.0549], ["Ga", 0.8326, 0.9987, 0.0552], ["Ga", 0.6663, 0.1666, 0.0547], ["Ga", 0.8327, 0.4989, 0.0552], ["Ga", 0.9999, 0.8331, 0.0557], ["Ga", 0.9998, 0.3322, 0.0556], ["N", 0.0, 0.5, 0.0693], ["N", 0.1667, 0.8333, 0.0693], ["N", 0.0, 0.0, 0.0693], ["N", 0.1667, 0.3333, 0.0693], ["N", 0.3333, 0.6667, 0.0693], ["N", 0.3333, 0.1667, 0.0693], ["N", 0.5, 0.5, 0.0693], ["N", 0.6667, 0.8333, 0.0693], ["N", 0.5, 0.0, 0.0693], ["N", 0.6667, 0.3333, 0.0693], ["N", 0.8333, 0.6667, 0.0693], ["N", 0.8333, 0.1667, 0.0693], ["Ga", 0.0, 0.5, 0.1111], ["Ga", 0.1667, 0.8333, 0.1111], ["Ga", 0.0, 0.0, 0.1111], ["Ga", 0.1667, 0.3333, 0.1111], ["Ga", 0.3333, 0.6667, 0.1111], ["Ga", 0.3333, 0.1667, 0.1111], ["Ga", 0.5, 0.5, 0.1111], ["Ga", 0.6667, 0.8333, 0.1111], ["Ga", 0.5, 0.0, 0.1111], ["Ga", 0.6667, 0.3333, 0.1111], ["Ga", 0.8333, 0.6667, 0.1111], ["Ga", 0.8333, 0.1667, 0.1111], ["N", 0.1667, 0.6667, 0.1248], ["N", 0.3333, 1.0, 0.1248], ["N", 0.1667, 0.1667, 0.1248], ["N", 0.3333, 0.5, 0.1248], ["N", 0.5, 0.8333, 0.1248], ["N", 0.5, 0.3333, 0.1248], ["N", 0.6667, 0.6667, 0.1248], ["N", 0.8333, 1.0, 0.1248], ["N", 0.6667, 0.1667, 0.1248], ["N", 0.8333, 0.5, 0.1248], ["N", 0.0, 0.8333, 0.1248], ["N", 1.0, 0.3333, 0.1248], ["Ga", 0.1667, 0.6667, 0.1667], ["Ga", 0.3333, 1.0, 0.1667], ["Ga", 0.1667, 0.1667, 0.1667], ["Ga", 0.3333, 0.5, 0.1667], ["Ga", 0.5, 0.8333, 0.1667], ["Ga", 0.5, 0.3333, 0.1667], ["Ga", 0.6667, 0.6667, 0.1667], ["Ga", 0.8333, 1.0, 0.1667], ["Ga", 0.6667, 0.1667, 0.1667], ["Ga", 0.8333, 0.5, 0.1667], ["Ga", 0.0, 0.8333, 0.1667], ["Ga", 1.0, 0.3333, 0.1667], ["N", 0.0, 0.5, 0.1804], ["N", 0.1667, 0.8333, 0.1804], ["N", 0.0, 0.0, 0.1804], ["N", 0.1667, 0.3333, 0.1804], ["N", 0.3333, 0.6667, 0.1804], ["N", 0.3333, 0.1667, 0.1804], ["N", 0.5, 0.5, 0.1804], ["N", 0.6667, 0.8333, 0.1804], ["N", 0.5, 0.0, 0.1804], ["N", 0.6667, 0.3333, 0.1804], ["N", 0.8333, 0.6667, 0.1804], ["N", 0.8333, 0.1667, 0.1804], ["Ga", 0.0, 0.5, 0.2223], ["Ga", 0.1667, 0.8333, 0.2223], ["Ga", 0.0, 0.0, 0.2223], ["Ga", 0.1667, 0.3333, 0.2223], ["Ga", 0.3333, 0.6667, 0.2223], ["Ga", 0.3333, 0.1667, 0.2223], ["Ga", 0.5, 0.5, 0.2223], ["Ga", 0.6667, 0.8333, 0.2223], ["Ga", 0.5, 0.0, 0.2223], ["Ga", 0.6667, 0.3333, 0.2223], ["Ga", 0.8333, 0.6667, 0.2223], ["Ga", 0.8333, 0.1667, 0.2223], ["N", 0.1667, 0.6667, 0.236], ["N", 0.3333, 1.0, 0.236], ["N", 0.1667, 0.1667, 0.236], ["N", 0.3333, 0.5, 0.236], ["N", 0.5, 0.8333, 0.236], ["N", 0.5, 0.3333, 0.236], ["N", 0.6667, 0.6667, 0.236], ["N", 0.8333, 1.0, 0.236], ["N", 0.6667, 0.1667, 0.236], ["N", 0.8333, 0.5, 0.236], ["N", 0.0, 0.8333, 0.236], ["N", 1.0, 0.3333, 0.236], ["H", 0.3333, 1.0, 0.2578], ["H", 0.1667, 0.1667, 0.2578], ["H", 0.3333, 0.5, 0.2578], ["H", 0.5, 0.8333, 0.2578], ["H", 0.6667, 0.6667, 0.2578], ["H", 0.6667, 0.1667, 0.2578], ["H", 0.8333, 0.5, 0.2578], ["H", 0.0, 0.8333, 0.2578], ["H", 1.0, 0.3333, 0.2578], ["O", 0.1954, 0.9661, 0.911], ["O", 0.8114, 0.1486, 0.7322], ["O", 0.8238, 0.2428, 0.8569], ["O", 0.0663, 0.1084, 0.8013], ["O", 0.0057, 0.7975, 0.8577], ["O", 0.3994, 0.4797, 0.7446], ["Ga", 0.6303, 0.011, 0.7246], ["O", 0.9837, 0.4634, 0.9623], ["O", 0.2414, 0.171, 0.8712], ["O", 0.815, 0.6605, 0.6362], ["Ga", 0.9809, 0.3082, 0.943], ["O", 0.8564, 0.3297, 0.6838], ["O", 0.6824, 0.597, 0.8281], ["O", 0.6695, 0.322, 0.6409], ["Ga", 0.8892, 0.1497, 0.879], ["Ga", 0.8444, 0.9941, 0.6614], ["Ga", 0.3403, 0.0853, 0.8843], ["O", 0.1388, 0.4233, 0.8171], ["Ga", 0.4477, 0.9738, 0.8249], ["O", 0.3795, 0.6817, 0.6392], ["O", 0.8419, 0.6511, 0.9614], ["O", 0.6625, 0.3203, 0.9572], ["Ga", 0.8559, 0.5497, 0.6613], ["O", 0.2135, 0.8485, 0.6421], ["O", 0.6172, 0.4145, 0.7772], ["Ga", 0.1598, 0.0889, 0.7705], ["O", 0.2615, 0.9299, 0.8075], ["Ga", 0.8742, 0.0383, 0.8107], ["O", 0.8747, 0.8277, 0.9074], ["O", 0.1223, 0.751, 0.7317], ["O", 0.3465, 0.1295, 0.7648], ["O", 0.4783, 0.5107, 0.9608], ["Ga", 0.7445, 0.6991, 0.9361], ["O", 0.5955, 0.8427, 0.7415], ["O", 0.1842, 0.6557, 0.7765], ["O", 0.4635, 0.8871, 0.7904], ["O", 0.8692, 0.3153, 0.9141], ["Ho", 0.018, 0.4519, 0.8499], ["O", 0.175, 0.8484, 0.9626], ["O", 0.3751, 0.4817, 0.8521], ["O", 0.0096, 0.9966, 0.9602], ["Ga", 0.7654, 0.5223, 0.8027], ["Ga", 0.576, 0.8155, 0.7823], ["O", 0.2577, 0.0247, 0.6981], ["O", 0.9036, 0.6681, 0.7827], ["Ga", 0.1751, 0.0043, 0.949], ["O", 0.3916, 0.3333, 0.8105], ["O", 0.1845, 0.6679, 0.838], ["Ga", 0.5158, 0.8389, 0.6629], ["Ho", 0.1966, 0.2726, 0.8329], ["Ga", 0.4217, 0.1372, 0.721], ["O", 0.485, 0.9827, 0.9597], ["O", 0.3015, 0.3585, 0.6844], ["O", 0.4961, 0.1942, 0.9052], ["O", 0.0044, 0.0231, 0.6388], ["Ga", 0.0177, 0.6159, 0.7584], ["Ga", 0.3218, 0.5133, 0.944], ["O", 0.3616, 0.8349, 0.6839], ["O", 0.3293, 0.956, 0.8592], ["O", 0.7097, 0.6605, 0.7417], ["O", 0.1354, 0.3291, 0.6395], ["Ho", 0.8629, 0.5012, 0.9309], ["Ga", 0.1549, 0.1859, 0.6591], ["Ga", 0.8664, 0.8059, 0.7664], ["Ga", 0.1789, 0.2542, 0.8967], ["Ga", 0.3576, 0.9895, 0.6664], ["Ga", 0.9039, 0.3407, 0.7232], ["O", 0.1508, 0.1738, 0.7375], ["O", 0.0703, 0.3393, 0.723], ["Ga", 0.6925, 0.7838, 0.7169], ["O", 0.7002, 0.5319, 0.6813], ["O", 0.5522, 0.1696, 0.8157], ["O", 0.7642, 0.8567, 0.7933], ["O", 0.3121, 0.1781, 0.6426], ["O", 0.4998, 0.5126, 0.6415], ["Ga", 0.562, 0.4745, 0.7439], ["O", 0.0003, 0.1178, 0.6856], ["O", 0.0083, 0.1579, 0.9153], ["O", 0.681, 0.5376, 0.9151], ["O", 0.0668, 0.9063, 0.7602], ["O", 0.5187, 0.0021, 0.6401], ["Ga", 0.2488, 0.3622, 0.7242], ["Ga", 0.0324, 0.8098, 0.8976], ["Ga", 0.3545, 0.537, 0.6658], ["O", 0.5303, 0.6848, 0.6847], ["O", 0.879, 0.4512, 0.7466], ["O", 0.8375, 0.4261, 0.8207], ["Ga", 0.4749, 0.2469, 0.792], ["O", 0.5805, 0.9492, 0.844], ["Ga", 0.4157, 0.5684, 0.886], ["O", 0.324, 0.1712, 0.9605], ["O", 0.5088, 0.3268, 0.7186], ["O", 0.7166, 0.8336, 0.9554], ["O", 0.8298, 0.1573, 0.6411], ["Ga", 0.7422, 0.2259, 0.8216], ["O", 0.9734, 0.4974, 0.6385], ["O", 0.8005, 0.138, 0.7977], ["O", 0.81, 0.826, 0.684], ["O", 0.5887, 0.7298, 0.88], ["O", 0.447, 0.6421, 0.8009], ["O", 0.6665, 0.9948, 0.6849], ["Ho", 0.0398, 0.865, 0.7094], ["Ho", 0.291, 0.8817, 0.7635], ["Ga", 0.6832, 0.1721, 0.6616], ["O", 0.18, 0.5329, 0.6765], ["Ga", 0.0154, 0.3788, 0.6606], ["O", 0.8797, 0.0067, 0.8504], ["Ga", 0.6789, 0.6726, 0.6601], ["O", 0.7473, 0.0153, 0.9034], ["O", 0.1588, 0.354, 0.959], ["Ga", 0.4929, 0.5236, 0.8211], ["Ho", 0.5079, 0.3434, 0.6711], ["O", 0.3446, 0.3974, 0.9114], ["O", 0.4848, 0.0285, 0.7371], ["Ho", 0.6285, 0.119, 0.9281], ["O", 0.0528, 0.665, 0.9091], ["Ga", 0.2557, 0.6068, 0.8063], ["Ga", 0.181, 0.7014, 0.6719], ["Ho", 0.2974, 0.7911, 0.9316], ["Ga", 0.168, 0.827, 0.8389], ["O", 0.5189, 0.1495, 0.6824], ["Ga", 0.5788, 0.8965, 0.8804], ["O", 0.3223, 0.6611, 0.9634], ["O", 0.0824, 0.3045, 0.8702], ["Ho", 0.7926, 0.7843, 0.8595], ["O", 0.0103, 0.6844, 0.6813], ["O", 0.68, 0.8447, 0.6395], ["O", 0.8784, 0.9274, 0.7339], ["O", 0.3143, 0.6106, 0.9104], ["Ga", 0.8649, 0.9996, 0.9364], ["O", 0.8376, 0.1384, 0.9597], ["Ga", 0.9687, 0.1266, 0.725], ["Ho", 0.5009, 0.3499, 0.9343], ["O", 0.4722, 0.9248, 0.9053]]}, "definitions": "The barrier for holes is the channel's valence edge less the insulator's, and that for electrons is the insulator's conduction edge less the channel's. By our own rule, the glass's valence edge passes over one filled level for every 20 anions, which in oxides usually puts it 0.2 to 0.7 eV under the highest, and with nitrogen can put it further. Its conduction edge passes over up to as many empty levels that are spread over fewer than ten atoms.", "run_times": ["r²SCAN and HSE06 on the channel's crystal in our DFT code (4 atoms): 11 s on 16 vCPUs (Intel Xeon).", "melt, quench and vibrations of the glass with PET-MAD, 6 runs (115 atoms): 1,730 to 2,681 s each on 4 vCPUs (AMD EPYC).", "r²SCAN relaxation of the glass in our DFT code, 6 runs (115 atoms): 119 to 554 s each on 16 vCPUs (AMD EPYC, Intel Xeon).", "levels of the glass in our DFT code, once with HSE06 and twice with dielectric-dependent PBE0, 6 runs (115 atoms): 559 to 758 s each on 16 vCPUs (Intel Xeon).", "melt and quench of the insulator on the channel with PET-MAD, 10 runs (302 atoms): 1,164 to 4,135 s each on 16 vCPUs (AMD EPYC).", "r²SCAN relaxation of the stack in our DFT code, 10 runs (392 atoms): 385 to 865 s each on 16 vCPUs (AMD EPYC, Intel Xeon)."]}